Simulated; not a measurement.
{"material": "amorphous SiO₂/largely crystalline HfO₂ with an oxide layer of 50% B and 50% Ra", "family": "dipole layers between amorphous silica and largely crystalline hafnia", "design": {"dopant": "Ra", "codopant": "B", "share": 50}, "added_cations_1e14_per_cm2": {"B": 3.63, "Ra": 3.63}, "method": "Learned potentials made this structure. NEP89 quenched the two films, and PET-MAD relaxed them, and then, with every mass set to 25 u, melted the middle of the stack at 5000 K, held it at 3200 K for 4.5 ps, cooled it to 1400 K in 9 ps and then to 100 K, and relaxed it. r²SCAN at 500 eV (PAW, Γ point, dipole correction) then relaxed it for up to 12 steps, towards 0.12 eV/Å. Atoms tagged 0 stayed where the potentials put them, and those tagged 2 moved as one body. The undoped stacks' and crystalline oxides' values were calculated beforehand in the DFT code, with the same PAW files. A threshold shift is the vacuum step of a blank, which is the same stack with a layer of HfO₂, less this stack's.", "check_against_measurements": "This method missed its check: for six elements, differences between mean shifts were 0.32 V off, where 0.25 was allowed and predicting no change gives 0.44. That supports a large change's direction, and not its size. The other quantities are unchecked. No measured shift was compared for B. No measured shift was compared for Ra.", "limits": "There is no silicon channel, gate metal or fixed charge, and the layer was put at the interface by hand. The potentials have no explicit long-range electrostatics. PET-MAD's energies favour large dipoles more than r²SCAN's do, so it probably exaggerates differences between layers. The slab's free faces can set its gap. The melt's height is fixed by an assumed volume for each oxide, which the added thickness mostly repeats.", "note": "This is one small glass. Its step scatters from glass to glass by 0.6 to 1.2 V, depending on the layer, so only the mean of many is a prediction. A state's shares are as the DFT code divides it among the atoms, and another division would give other shares.", "zero_of_the_shifts": "The blank only adds HfO₂ to HfO₂, which should shift nothing, yet its vacuum step lies 0.26 ± 0.05 V from that of the stack with no layer, for an unknown cause. So the zero of these shifts is unsure by about that much, and those from the blank were mostly more negative than the measured ones.", "threshold_shift_of_all_cells_V": {"mean": -0.933, "standard_error": 0.08, "cells": 128, "mean_from_the_stack_with_no_layer": -0.669}, "r2SCAN": {"vacuum_step_hafnia_less_silica_eV": -0.046, "slab_gap_eV": 3.585, "highest_filled_state_shares": {"O": 0.92, "Si": 0.0, "Hf": 0.02, "Ra": 0.04, "B": 0.03}, "lowest_empty_state_shares": {"O": 0.68, "Si": 0.31, "Hf": 0.0, "Ra": 0.01, "B": 0.0}, "threshold_shift_V": -0.93, "largest_force_left_eV_per_angstrom": 0.052, "dopants": {"B": {"effective_coordination_number": 2.87, "oxygen_bond_angstrom": 1.371, "share_of_its_oxygens_on_Si": 0.08, "share_of_its_oxygens_on_Hf": 0.75}, "Ra": {"effective_coordination_number": 6.33, "oxygen_bond_angstrom": 2.866, "share_of_its_oxygens_on_Si": 0.17, "share_of_its_oxygens_on_Hf": 0.79}}, "Si_O_Si_bridges": 45, "oxygens_on_one_Si": 6, "O_O_bonds": 0}, "structure_from_the_learned_potentials": {"cell_angstrom": [10.5, 10.5, 30.0], "elements": "O O O O O O Si O Si Si Si O O O O O Si Si Si O O O O O O Si Si Si O O O Si O O O O Si O O O O Si O O O O Si Si O O Si Si O O Si O O O O O Si Si Si Si O O O Si O O O Si O O Hf O O Hf O Hf O O O Hf O Hf O O O O Hf O Hf Hf Hf Hf O O O O O O Hf O O O Hf O Hf O O O O Hf O O Hf Hf O O O Hf O O Hf O Hf O O O Hf Hf O O O Hf Hf O O O O Hf O O O Ra O O Ra O O O O Ra B B B O B O Ra O", "tags": "101110011011010001010010011000100001011110010000100011110011111001010101211122122221221112212111211211222111121122221212211221122111221221112221111111111111111111", "positions_angstrom": [[7.825, 2.18, 10.561], [5.072, 6.774, 6.77], [4.654, 4.296, 10.876], [8.203, 4.207, 12.124], [3.002, 8.76, 11.778], [7.881, 7.636, 6.433], [1.552, 8.604, 6.775], [4.965, 6.872, 10.297], [4.005, 5.596, 10.136], [4.148, 9.952, 6.608], [7.924, 9.523, 11.162], [6.152, 3.537, 19.515], [2.979, 3.093, 6.677], [2.269, 4.552, 14.56], [3.766, 5.393, 8.5], [9.77, 1.144, 8.865], [4.413, 2.364, 6.909], [9.218, 3.535, 13.232], [8.202, 1.289, 9.268], [5.943, 2.521, 12.413], [1.189, 4.68, 8.259], [5.832, 3.13, 6.601], [0.965, 7.539, 12.602], [2.469, 7.542, 7.64], [9.342, 5.638, 5.712], [2.534, 7.272, 12.212], [2.289, 10.175, 11.331], [9.357, 4.074, 6.158], [6.7, 7.83, 8.624], [0.802, 9.751, 7.639], [0.578, 6.941, 10.173], [0.252, 5.694, 9.12], [4.373, 0.968, 6.06], [9.897, 6.681, 8.12], [2.63, 5.498, 6.177], [7.333, 5.806, 10.196], [3.447, 0.871, 9.062], [7.377, 0.15, 12.227], [1.056, 9.928, 10.263], [8.384, 2.117, 13.351], [3.268, 6.856, 13.627], [7.42, 2.819, 6.881], [1.883, 1.278, 8.879], [4.797, 4.706, 13.597], [0.444, 3.66, 6.071], [4.423, 2.023, 8.497], [1.805, 4.212, 6.802], [0.62, 0.262, 8.878], [6.931, 8.258, 11.204], [3.784, 10.035, 8.2], [9.432, 7.019, 6.579], [6.34, 7.835, 7.047], [9.235, 4.533, 14.5], [9.774, 4.739, 10.01], [6.508, 7.193, 10.069], [2.782, 6.068, 11.134], [8.34, 2.939, 5.472], [7.462, 1.465, 7.814], [4.098, 5.923, 15.948], [3.531, 0.5, 10.639], [4.711, 3.583, 12.349], [8.618, 5.275, 11.004], [3.603, 5.464, 14.456], [3.541, 6.37, 7.225], [8.438, 3.956, 7.557], [7.837, 10.257, 9.729], [2.795, 9.296, 5.903], [7.356, 1.798, 12.102], [5.598, 9.187, 6.483], [9.432, 8.954, 11.444], [0.24, 7.899, 6.036], [10.29, 7.556, 11.473], [7.809, 3.036, 22.509], [3.592, 1.238, 20.75], [2.772, 6.525, 20.245], [8.892, 10.152, 18.709], [7.809, 10.037, 22.51], [3.971, 1.282, 23.007], [6.448, 1.195, 20.61], [1.305, 6.531, 24.102], [7.853, 1.284, 24.467], [10.337, 6.533, 22.708], [10.336, 3.033, 22.71], [7.739, 2.843, 20.47], [2.6, 4.782, 24.478], [1.306, 3.031, 24.102], [9.008, 8.523, 20.851], [5.277, 9.292, 15.984], [8.844, 4.558, 20.754], [7.852, 4.783, 24.465], [6.56, 3.03, 24.096], [3.393, 2.949, 18.767], [9.223, 4.782, 22.994], [2.386, 3.348, 20.365], [5.012, 1.916, 19.264], [7.707, 10.064, 20.4], [0.159, 1.281, 24.522], [3.359, 2.795, 12.63], [1.449, 8.047, 20.138], [5.413, 1.28, 24.528], [6.466, 8.849, 19.47], [3.394, 9.661, 18.461], [1.306, 10.03, 24.102], [0.159, 4.782, 24.524], [2.559, 6.535, 22.52], [5.436, 7.009, 17.593], [10.064, 4.768, 19.045], [0.89, 10.405, 19.731], [2.684, 9.816, 20.344], [10.335, 10.031, 22.711], [0.525, 1.172, 17.087], [5.768, 0.664, 17.952], [5.084, 10.031, 22.715], [6.56, 6.53, 24.095], [2.6, 1.285, 24.479], [5.412, 8.28, 24.527], [5.223, 9.205, 17.908], [9.223, 1.282, 22.995], [0.57, 2.835, 19.743], [2.558, 3.036, 22.519], [7.81, 6.535, 22.509], [10.244, 8.504, 19.186], [3.799, 4.845, 20.891], [2.6, 8.284, 24.476], [3.972, 8.281, 23.005], [3.893, 8.207, 20.871], [0.473, 4.839, 15.532], [5.413, 4.781, 24.527], [7.852, 8.283, 24.464], [0.198, 3.238, 12.666], [10.223, 1.254, 18.907], [1.72, 2.245, 13.511], [0.158, 8.28, 24.524], [5.084, 3.031, 22.715], [9.618, 6.678, 18.917], [6.56, 10.03, 24.097], [9.223, 8.281, 22.994], [7.376, 2.919, 16.481], [9.051, 1.261, 20.814], [8.673, 2.701, 18.547], [5.084, 6.53, 22.713], [3.971, 4.781, 23.006], [2.558, 10.037, 22.52], [8.231, 4.818, 17.739], [3.276, 6.358, 18.243], [7.593, 0.332, 15.837], [1.704, 0.459, 12.616], [0.269, 8.594, 17.178], [7.212, 6.089, 15.58], [0.147, 6.797, 15.639], [1.309, 5.157, 20.132], [8.72, 8.21, 15.959], [9.181, 6.48, 11.93], [6.716, 6.296, 20.045], [4.25, 6.392, 17.311], [7.997, 3.48, 17.486], [9.995, 7.878, 16.262], [0.427, 2.671, 15.218], [1.044, 1.684, 15.965], [0.574, 4.429, 17.365], [2.516, 9.125, 15.684], [2.15, 1.194, 15.291]]}, "structure_after_r2SCAN": {"cell_angstrom": [10.5, 10.5, 30.0], "elements": "O O O O O O Si O Si Si Si O O O O O Si Si Si O O O O O O Si Si Si O O O Si O O O O Si O O O O Si O O O O Si Si O O Si Si O O Si O O O O O Si Si Si Si O O O Si O O O Si O O Hf O O Hf O Hf O O O Hf O Hf O O O O Hf O Hf Hf Hf Hf O O O O O O Hf O O O Hf O Hf O O O O Hf O O Hf Hf O O O Hf O O Hf O Hf O O O Hf Hf O O O Hf Hf O O O O Hf O O O Ra O O Ra O O O O Ra B B B O B O Ra O", "tags": "101110011011010001010010011000100001011110010000100011110011111001010101211122122221221112212111211211222111121122221212211221122111221221112221111111111111111111", "positions_angstrom": [[7.815, 2.166, 10.541], [5.072, 6.774, 6.77], [4.75, 4.258, 10.75], [8.221, 4.165, 12.079], [3.017, 8.645, 11.658], [7.881, 7.636, 6.433], [1.552, 8.604, 6.775], [4.956, 6.862, 10.291], [4.027, 5.563, 10.124], [4.148, 9.952, 6.608], [7.93, 9.498, 11.129], [6.392, 3.125, 19.303], [2.979, 3.093, 6.677], [2.315, 4.342, 14.354], [3.766, 5.393, 8.5], [9.77, 1.144, 8.865], [4.413, 2.364, 6.909], [9.264, 3.448, 13.147], [8.202, 1.289, 9.268], [5.931, 2.436, 12.334], [1.189, 4.68, 8.259], [5.832, 3.13, 6.601], [0.969, 7.505, 12.566], [2.469, 7.542, 7.64], [9.342, 5.638, 5.712], [2.523, 7.188, 12.164], [2.321, 10.085, 11.288], [9.357, 4.074, 6.158], [6.7, 7.83, 8.624], [0.802, 9.751, 7.639], [0.594, 6.937, 10.152], [0.252, 5.694, 9.12], [4.373, 0.968, 6.06], [9.897, 6.681, 8.12], [2.63, 5.498, 6.177], [7.326, 5.78, 10.16], [3.447, 0.871, 9.062], [7.357, 0.102, 12.184], [1.067, 9.898, 10.225], [8.402, 2.052, 13.281], [3.246, 6.748, 13.564], [7.42, 2.819, 6.881], [1.883, 1.278, 8.879], [4.812, 4.617, 13.437], [0.444, 3.66, 6.071], [4.423, 2.023, 8.497], [1.805, 4.212, 6.802], [0.62, 0.262, 8.878], [6.946, 8.228, 11.182], [3.784, 10.035, 8.2], [9.432, 7.019, 6.579], [6.34, 7.835, 7.047], [9.31, 4.429, 14.407], [9.764, 4.729, 9.97], [6.502, 7.166, 10.064], [2.774, 5.964, 11.097], [8.34, 2.939, 5.472], [7.462, 1.465, 7.814], [4.138, 5.702, 15.792], [3.556, 0.432, 10.608], [4.724, 3.509, 12.206], [8.61, 5.25, 10.978], [3.612, 5.319, 14.32], [3.541, 6.37, 7.225], [8.438, 3.956, 7.557], [7.856, 10.24, 9.696], [2.795, 9.296, 5.903], [7.352, 1.743, 12.075], [5.598, 9.187, 6.483], [9.44, 8.943, 11.42], [0.24, 7.899, 6.036], [10.29, 7.542, 11.456], [8.046, 2.598, 22.292], [3.84, 0.827, 20.536], [2.952, 6.111, 20.09], [9.119, 9.784, 18.5], [8.045, 9.599, 22.292], [4.207, 0.844, 22.789], [6.683, 0.774, 20.376], [1.542, 6.093, 23.884], [8.089, 0.846, 24.249], [10.574, 6.095, 22.49], [10.573, 2.595, 22.492], [7.974, 2.425, 20.252], [2.836, 4.344, 24.26], [1.542, 2.593, 23.884], [9.244, 8.119, 20.631], [5.621, 8.785, 15.778], [9.075, 4.134, 20.567], [8.089, 4.345, 24.247], [6.796, 2.592, 23.878], [3.619, 2.526, 18.539], [9.459, 4.344, 22.776], [2.633, 2.917, 20.151], [5.255, 1.515, 19.034], [7.944, 9.648, 20.177], [0.396, 0.843, 24.305], [3.347, 2.739, 12.337], [1.674, 7.689, 20.026], [5.649, 0.842, 24.31], [6.748, 8.444, 19.211], [3.65, 9.256, 18.234], [1.542, 9.592, 23.885], [0.395, 4.344, 24.306], [2.795, 6.097, 22.303], [5.497, 6.599, 17.519], [10.294, 4.375, 18.883], [1.18, 10.042, 19.421], [2.933, 9.402, 20.118], [10.572, 9.593, 22.493], [0.618, 0.837, 16.771], [5.995, 0.286, 17.701], [5.32, 9.593, 22.497], [6.796, 6.092, 23.878], [2.836, 0.847, 24.261], [5.649, 7.842, 24.31], [5.49, 8.804, 17.691], [9.459, 0.844, 22.777], [0.822, 2.41, 19.531], [2.794, 2.598, 22.301], [8.046, 6.097, 22.291], [10.505, 8.143, 19.001], [4.033, 4.427, 20.669], [2.837, 7.846, 24.258], [4.208, 7.843, 22.787], [4.14, 7.782, 20.65], [0.567, 4.609, 15.432], [5.649, 4.343, 24.309], [8.088, 7.845, 24.246], [0.209, 3.129, 12.505], [10.444, 0.875, 18.664], [1.782, 2.189, 13.357], [0.395, 7.842, 24.306], [5.32, 2.593, 22.497], [10.007, 6.3, 18.707], [6.796, 9.592, 23.879], [9.46, 7.843, 22.776], [7.566, 2.68, 16.3], [9.297, 0.851, 20.588], [8.918, 2.378, 18.33], [5.32, 6.092, 22.495], [4.207, 4.343, 22.788], [2.794, 9.599, 22.302], [8.458, 4.536, 17.592], [3.294, 5.978, 18.069], [7.867, 0.096, 15.695], [1.757, 0.338, 12.586], [0.511, 8.338, 17.005], [7.247, 5.944, 15.468], [0.438, 6.559, 15.488], [1.525, 4.716, 20.0], [8.977, 7.933, 15.768], [9.172, 6.469, 11.876], [6.922, 5.88, 19.84], [4.29, 6.067, 17.18], [8.208, 3.215, 17.301], [10.24, 7.62, 16.092], [0.424, 2.449, 15.007], [1.152, 1.525, 15.749], [0.801, 4.028, 17.2], [2.675, 9.07, 15.569], [2.353, 1.235, 15.132]]}, "run_times": ["melt and quench of 2 cells with the learned potential PET-MAD, 64 runs (162 atoms): 3,363 to 5,382 s each on 4 vCPUs (AMD EPYC).", "r²SCAN relaxation, 128 runs (162 atoms): 277 to 1,927 s each on 16 vCPUs (AMD EPYC, Intel Xeon).", "HSE06 single point, 4 runs (162 atoms): 402 to 919 s each on 16 vCPUs (AMD EPYC, Intel Xeon)."]}